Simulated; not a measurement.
{"what": "The passage of one Re atom through monolayer 1H-WSe₂ with no defect.", "series": ["Metals through monolayer 1H-WSe₂ with no defect (the metal changes)", "Re through openings in monolayer 1H-WSe₂ (the opening changes)", "Re through sheets with no defect (the sheet changes)"], "method": "Plane-wave PAW DFT in our DFT code, with a smooth cutoff about 450 eV, Gaussian smearing of 0.01 eV, a dipole correction and a search for lower electronic states at each minimum and top. Structures, and every value that names no other method, are from r²SCAN+rVV10 on Γ alone, at its own lattice constant. The values of HSE06+rVV10, rev-vdW-DF2, RPBE are single points at those structures, and not their own minima or saddles. HSE06's rVV10 has our DFT code's own fitted damping. RPBE has no dispersion. Each value under energies includes the change that r²SCAN+rVV10 gave on a Γ-centred 3×3 k-mesh. The periodic cell is neutral, with one guest, and the sheet free-standing, with no substrate, metal film or field. Energies are static, with no zero-point or thermal terms, and with collinear spin and no spin–orbit coupling.", "search": "The learned potential PET-MAD-S 1.6 proposed the structures: it dropped the atom on up to ten spots of each face (or of one, where they're alike) and put it at 16 random places in the sheet, all within 2.5 Å of the cell's middle, and relaxed 10 ways through, of which 1 had its minima relaxed in DFT. The minima and tops given here were then relaxed in r²SCAN+rVV10, with every atom free and the cell fixed, the tops by a climbing elastic band. The atom was also dropped on any of the usual sites that those lacked in r²SCAN+rVV10 itself. The path is the lowest over all those hops, which may be joined through copies by symmetry. Hops that looked far lower than the highest weren't climbed. No search was made for a path on which one of the sheet's atoms goes on in the guest's place, so a lower route may exist. Bands were split at their relaxed dips, which then count as stops.", "lab_check": "The barriers are unchecked, as we found no measured one for a metal's passage through a known opening. Against related measurements, mostly on supported sheets or bulk crystals, r²SCAN+rVV10 missed two of our marks. Taking a top under the free atom's energy plus 0.3 eV as passable, it gave 4 of 5 reported outcomes (3 of them inferred with DFT's help), but not the only one that was blocked, Au at bilayer silica. For K on graphene it gave a binding 46% (0.46 eV) stronger, and a height just over 7% lower, than those on graphite, against marks of 25% and 7%. It met our marks on 6 bond lengths in graphene's holes (1.2% off on average; 4 are EXAFS fits of N-doped carbon powders) and on adatoms' sites and magnetism (5 of 6 right, but not Co's site).", "known_errors": "The search can miss a lower path or minimum. A second one, with other random starts and twice the effort, moved 5 of 58 random cases' barriers by over 0.1 eV: one down by 0.4 eV (53%), and four up by 8 to 14%. Another learned potential led DFT to a barrier over 0.1 eV lower in 2 of 27 (by 4 to 5%), and to such a deeper minimum in 1 of 28 (by 7% of its binding). Cells about twice as large moved 10 barriers by 0.05 eV on average (1.5% of their mean, but 45% of the smallest), and their binding energies by up to 7%, though the cases that depend most on the k-mesh weren't among them. In 4 cases VASP, on the same structures, differed by up to 0.02 eV in the barrier (at most 8%) and up to 0.13 eV in the binding energy (29% of that one).", "definitions": "A minimum counts if the guest has pulled none of the sheet's atoms from its place, or else only where no other was found. A landing is the lowest such one that an atom dropped from that side relaxed into, which can lie within the sheet, or at which the proposed paths stopped at over 2.2 Å from the middle on that side, if the way from there has the same top. A barrier is the path's top over that landing, so it leaves out the energy to get away again afterwards. The binding energy is the free atom's and the empty sheet's, less that of the deepest minimum that counts, which needn't lie on the path. A height is over the sheet's middle plane, as that lies about the atom. The solid metal is hcp Re. Where the atom slides on from such a landing, over humps of under 0.1 eV, to a minimum that still lies over 0.2 Å on its side, that is the landing instead.", "empty_sheet": {"cell": "W27Se54", "unstrained_lattice_constant_A": 3.299, "faces_are_alike": true, "widest_straight_channel_radius_to_the_nuclei_A": 1.9, "cell_moment_muB": {"r²SCAN+rVV10": 0.0, "HSE06+rVV10": 0.0, "rev-vdW-DF2": 0.0, "RPBE": 0.0}, "highest_filled_and_lowest_empty_level_from_the_upper_vacuum_eV": {"r²SCAN+rVV10": [-5.34, -3.64], "HSE06+rVV10": [-5.56, -3.5]}}, "free_atom_moment_muB": {"r²SCAN+rVV10": 5.0, "HSE06+rVV10": 5.0, "rev-vdW-DF2": 5.0, "RPBE": 5.0}, "outcome": "From above the atom can stop at a height of 2.5 Å, but a way that never rises more than 0.1 eV above that leads on to a minimum that is 1.04 eV lower, in r²SCAN+rVV10 on the coarser k-mesh, if the spin changes freely. So that minimum is taken as the landing.", "energies": {"barrier_from_above_eV": {"HSE06+rVV10": 0.82, "rev-vdW-DF2": 0.72, "RPBE": 0.75}, "binding_energy_eV": {"r²SCAN+rVV10": 1.98, "HSE06+rVV10": 2.01, "rev-vdW-DF2": 2.08, "RPBE": 0.76}, "top_over_the_free_atom_eV": {"HSE06+rVV10": -0.66, "rev-vdW-DF2": -1.39, "RPBE": -0.28}, "top_over_the_deepest_minimum_eV": {"HSE06+rVV10": 1.35, "rev-vdW-DF2": 0.68, "RPBE": 0.48}, "deepest_minimum_over_the_solid_metal_eV": {"r²SCAN+rVV10": 5.98}, "top_over_the_solid_metal_eV": {"r²SCAN+rVV10": 6.96}}, "rates": {"about": "log₁₀ of the passages a second of an atom at the upper landing, by Arrhenius's law with an assumed, and not calculated, attempt frequency of 10¹³ per second. It leaves out getting away on the far side, and the atom's leaving by easier ways.", "at_100_C": {"r²SCAN+rVV10": 2.3, "HSE06+rVV10": 1.9, "rev-vdW-DF2": 3.3, "RPBE": 2.9, "spread_in_decades": 1.4}, "at_400_C": {"r²SCAN+rVV10": 7.1, "HSE06+rVV10": 6.9, "rev-vdW-DF2": 7.6, "RPBE": 7.4, "spread_in_decades": 0.7}}, "landing_from_above": {"height_A": 1.37, "nearest_neighbours_A": {"W": [2.27, 2.85, 2.85], "Se": [2.38, 2.38, 2.66, 2.78]}, "guest_hirshfeld_moment_muB": 0.2, "guest_bader_charge_e": 0.26, "sheet_bonds_opened": ["Se–W from 2.53 to 3.66 Å", "Se–W from 2.53 to 3.66 Å"], "largest_move_of_a_sheet_atom_A": 0.78, "cell_moment_muB": {"r²SCAN+rVV10": 1.0, "HSE06+rVV10": 1.0, "rev-vdW-DF2": 1.0, "RPBE": 1.0}, "highest_filled_and_lowest_empty_level_from_the_upper_vacuum_eV": {"r²SCAN+rVV10": [-4.77, -4.4], "HSE06+rVV10": [-5.05, -4.28]}}, "deepest_minimum": {"height_A": -0.0, "nearest_neighbours_A": {"Se": [2.46, 2.46, 2.59, 2.59, 2.83, 2.83], "W": [2.49, 2.57, 2.57]}, "guest_hirshfeld_moment_muB": 0.56, "guest_bader_charge_e": 0.44, "sheet_bonds_opened": ["Se–W from 2.53 to 3.88 Å", "Se–W from 2.53 to 3.88 Å"], "sheet_bonds_made": ["Se–W from 4.16 to 2.73 Å", "Se–W from 4.16 to 2.73 Å"], "largest_move_of_a_sheet_atom_A": 1.45, "cell_moment_muB": {"r²SCAN+rVV10": 1.0, "HSE06+rVV10": 1.0, "rev-vdW-DF2": 1.0, "RPBE": 1.0}, "highest_filled_and_lowest_empty_level_from_the_upper_vacuum_eV": {"r²SCAN+rVV10": [-4.77, -4.1], "HSE06+rVV10": [-5.02, -4.0]}}, "top_of_the_path": {"nearest_neighbours_A": {"W": [2.33, 2.72, 2.79], "Se": [2.36, 2.4, 2.81, 2.87]}, "guest_hirshfeld_moment_muB": 0.38, "guest_bader_charge_e": 0.36, "sheet_bonds_opened": ["Se–W from 2.53 to 3.75 Å", "Se–W from 2.53 to 4.03 Å"], "largest_move_of_a_sheet_atom_A": 1.02, "highest_filled_and_lowest_empty_level_from_the_upper_vacuum_eV": {"r²SCAN+rVV10": [-4.98, -4.58], "HSE06+rVV10": [-5.28, -4.5]}, "energy_of_bending_the_sheet_alone_eV": 6.83}, "lower_minimum_with_an_atom_of_the_sheet_out_of_its_place": {"under_the_deepest_that_counts_eV": 1.17, "height_A": -0.25, "from_the_axis_A": 1.6, "nearest_neighbours_A": {"Se": [2.46, 2.47, 2.5, 2.56, 2.59], "W": [2.54, 3.02, 3.11, 3.12]}, "sheet_bonds_opened": ["Se–W from 2.53 to 4.33 Å", "Se–W from 2.53 to 4.18 Å", "Se–W from 2.53 to 3.45 Å", "Se–W from 2.53 to 4.81 Å", "Se–W from 2.53 to 3.99 Å", "Se–W from 2.53 to 3.07 Å"], "sheet_bonds_made": ["Se–W from 4.16 to 2.72 Å"]}, "path": {"about": "From above to below, in r²SCAN+rVV10, without the finer mesh. Energies count from the landing from above, and the images' include the smearing's entropy.", "steps": [{"minimum_eV": 0.0, "height_A": 1.37, "nearest_neighbours_A": {"W": [2.27, 2.85, 2.85], "Se": [2.38, 2.38, 2.66, 2.78]}}, {"hop": "climbed", "top_eV": 0.8, "images_height_A": [1.37, 0.97, 0.81, 0.86, 0.77, 0.39, -0.0], "images_eV": [0.0, 0.8, 0.7, 0.67, 0.59, 0.3, -0.19], "images_cell_moment_muB": [1.0, 1.0, 1.0, 1.0, 1.0, 1.0, 1.0]}, {"minimum_eV": -0.19, "height_A": -0.0, "nearest_neighbours_A": {"Se": [2.46, 2.46, 2.59, 2.59, 2.83, 2.83], "W": [2.49, 2.57, 2.57]}}, {"hop": "a copy of another by symmetry", "top_eV": 0.8, "images_height_A": [0.0, -0.39, -0.77, -0.86, -0.81, -0.97, -1.37], "images_eV": [-0.19, 0.3, 0.59, 0.67, 0.7, 0.8, 0.0], "images_cell_moment_muB": [1.0, 1.0, 1.0, 1.0, 1.0, 1.0, 1.0]}, {"minimum_eV": 0.0, "height_A": -1.37, "nearest_neighbours_A": {"W": [2.27, 2.85, 2.85], "Se": [2.38, 2.38, 2.66, 2.78]}}]}, "structures": {"about": "Cartesian positions in Å, from r²SCAN+rVV10, of the guest and of 24 of the sheet's atoms about its way.", "cell": [[14.846, 8.572, 0.0], [-14.846, 8.572, 0.0], [0.0, 0.0, 17.0]], "empty": ["W 4.95 -0.95 0.00", "W 3.30 1.90 0.00", "Se 4.95 0.95 1.67", "Se 4.95 0.95 -1.67", "W 0.00 1.90 0.00", "Se 1.65 0.95 1.67", "Se 1.65 0.95 -1.67", "Se 0.00 3.81 1.67", "Se 0.00 3.81 -1.67", "W 0.00 -3.81 0.00", "Se 1.65 -4.76 1.67", "Se 1.65 -4.76 -1.67", "W -1.65 -0.95 0.00", "Se 0.00 -1.90 1.67", "Se 0.00 -1.90 -1.67", "W 3.30 -3.81 0.00", "W 1.65 -0.95 0.00", "Se 3.30 -1.90 1.67", "Se 3.30 -1.90 -1.67", "Se -3.30 -1.90 1.67", "Se -3.30 -1.90 -1.67", "W -3.30 1.90 0.00", "Se -1.65 0.95 1.67", "Se -1.65 0.95 -1.67"], "landing_from_above": ["Re 0.73 -0.42 1.44", "W 4.90 -0.94 -0.10", "W 3.34 2.00 0.02", "Se 4.98 0.95 1.61", "Se 4.93 1.00 -1.71", "W 0.14 2.09 0.23", "Se 1.84 1.57 2.10", "Se 1.66 1.10 -1.66", "Se 0.01 4.02 1.79", "Se 0.00 3.81 -1.61", "W -0.06 -3.89 0.02", "Se 1.67 -4.78 1.61", "Se 1.60 -4.77 -1.71", "W -1.74 -1.17 0.23", "Se -0.44 -2.38 2.10", "Se -0.12 -1.99 -1.66", "W 3.26 -3.77 -0.10", "W 1.83 -1.05 -0.45", "Se 3.14 -1.81 1.57", "Se 3.52 -2.03 -2.00", "Se -3.48 -2.02 1.79", "Se -3.30 -1.90 -1.61", "W -3.24 1.87 0.13", "Se -1.54 0.89 1.85", "Se -1.50 0.87 -1.38"], "deepest_minimum": ["Re 0.43 -0.27 0.00", "W 5.26 -1.27 0.00", "W 3.26 2.30 0.00", "Se 4.85 0.86 1.58", "Se 4.85 0.86 -1.58", "W 0.00 2.26 0.00", "Se 1.63 1.23 1.72", "Se 1.63 1.23 -1.72", "Se -0.02 4.00 1.74", "Se -0.02 4.00 -1.74", "W -0.03 -3.90 0.00", "Se 1.64 -4.79 1.68", "Se 1.64 -4.79 -1.68", "W -1.95 -1.24 0.00", "Se -0.12 -1.99 1.67", "Se -0.12 -1.99 -1.67", "W 3.31 -3.92 0.00", "W 2.91 -0.25 0.00", "Se 3.41 -2.02 1.68", "Se 3.41 -2.02 -1.68", "Se -3.49 -2.03 1.76", "Se -3.49 -2.03 -1.76", "W -3.31 1.88 0.00", "Se -1.61 0.87 1.58", "Se -1.61 0.87 -1.58"], "top_of_the_path": ["Re 0.83 -0.34 0.99", "W 5.04 -1.14 -0.17", "W 3.16 2.03 0.04", "Se 4.89 0.85 1.53", "Se 4.80 0.93 -1.67", "W 0.05 2.14 0.18", "Se 1.72 1.51 2.15", "Se 1.53 1.31 -1.82", "Se -0.04 4.03 1.80", "Se -0.05 3.91 -1.61", "W -0.03 -3.93 0.05", "Se 1.70 -4.77 1.62", "Se 1.60 -4.80 -1.71", "W -1.74 -1.08 0.19", "Se -0.27 -2.23 1.98", "Se 0.08 -1.87 -1.47", "W 3.32 -3.84 -0.14", "W 2.30 -0.77 -0.77", "Se 3.17 -1.83 1.40", "Se 3.63 -2.26 -2.18", "Se -3.43 -1.99 1.79", "Se -3.28 -1.90 -1.62", "W -3.29 1.89 0.12", "Se -1.61 0.94 1.80", "Se -1.58 0.93 -1.44"]}, "run_times": ["relaxation with r²SCAN+rVV10 in our DFT code (3 atoms): 8 s on 8 vCPUs (AMD EPYC).", "starting structures, relaxed by the learned potential PET-MAD-S 1.6 (81 atoms): 38 s on 4 vCPUs (AMD EPYC).", "r²SCAN+rVV10 relaxations in our DFT code, with searches for lower electronic states, 11 runs (81 to 82 atoms): 138 to 1,950 s each on 16 vCPUs (AMD EPYC, Intel Xeon).", "a search for resting places and paths, by the learned potential PET-MAD-S 1.6 (82 atoms): 2,924 s on 8 vCPUs (AMD EPYC).", "r²SCAN+rVV10 climbing elastic band in our DFT code, with a search for lower electronic states at its top, 2 runs (82 atoms): 1,567 to 1,624 s each on 16 vCPUs (AMD EPYC).", "single points in our DFT code, with searches for lower electronic states, by r²SCAN+rVV10, rev-vdW-DF2, RPBE, 5 runs (1 to 82 atoms): 41 to 958 s each on 16 vCPUs (AMD EPYC, Intel Xeon).", "HSE06+rVV10 single point in our DFT code, started from r²SCAN+rVV10's, with searches for lower electronic states, 3 runs (81 to 82 atoms): 42 to 54 s each on one H100.", "HSE06+rVV10 single point in our DFT code, started from r²SCAN+rVV10's, with searches for lower electronic states, 2 runs (1 to 82 atoms): 19 to 28 s each on one H200.", "single points in our DFT code, with searches for lower electronic states, by r²SCAN+rVV10 (81 atoms): 614 s on 16 vCPUs (Intel Xeon).", "r²SCAN+rVV10 relaxation of the solid metal in our DFT code (2 atoms): 11 s on 8 vCPUs (AMD EPYC)."]}